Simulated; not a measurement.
{"formula": "AgMnS2", "space_group": "C2/m", "property": "relaxed structure and formation energy", "method": {"name": "r²SCAN", "program": "dft", "known_error": "On magnetic metals in our tests, it missed measured formation enthalpies by 0.08 eV per atom and volumes by 2% on average. Its competing phases and elements may have used any of our builds. Put on one zero, their energies agreed within 0.13 meV per atom in nine of ten, but about one magnetic run in fifty ended in another state."}, "notes": ["A learned potential took the relaxation's first steps, and DFT finished it. No distortion of lower symmetry was looked for, except any that an order of spins or orbitals brings, so the crystal may be unstable against one.", "The hull is built from a list of measured and predicted phases of these elements, in the same method. Most of those were relaxed by a learned potential and then loosely by DFT, which in a few left the potential's cell as it was.", "In our tests the cohesive energies of 22 transition metals missed by 0.4 eV per atom on average, and a compound carries its elements' errors in proportion.", "The states at the Fermi level are averaged over about 0.1 eV.", "The formation energy is relative to fcc Ag, antiferromagnetic δ-Mn (lower in r²SCAN than its usual form) and orthorhombic S₈.", "Without a U, r²SCAN can turn an insulating sulfide or selenide with moments into a metal, as r²SCAN did GaV₄S₈ in our tests, though most such metals had no gap in HSE06 either.", "r²SCAN can give a metal moments that are too large, or that the real one lacks, and can choose the wrong order."], "caution": "Some of these results are doubtful; see the notes after them.", "values": {"formation_energy_eV_per_atom": -0.596, "energy_above_hull_meV_per_atom": 28, "cohesive_energy_eV_per_atom": 3.6, "band_gap_eV": 0.0, "states_at_fermi_level_per_eV_per_atom": 0.22, "unenhanced_sommerfeld_coefficient_mJ_per_K2_per_mol_of_atoms": 0.52, "density_g_per_cm3": 4.79, "volume_Å3_per_atom": 19.67, "magnetic_order": "antiferromagnetic", "kind_of_order_is_decided_in_this_method": true, "net_moment_μB_per_formula_unit": 0.0, "dimensions_of_bonding": 3, "is_polar": false, "nearest_neighbours_Å": {"Mn–S": 2.36, "Ag–S": 2.37}, "neighbours": {"Ag": "2 S at 2.37 Å (180° apart)", "Mn": "6 S (2 at 2.36 and 4 at 2.48 Å) [MnS₆ octahedron, angles 85 to 95°]", "S": "3 Mn (1 at 2.36 and 2 at 2.48 Å) and 1 Ag at 2.37 Å"}, "shortest_distances_of_other_pairs_Å": {"Ag–Ag": 3.5, "Mn–Mn": 3.5, "Ag–Mn": 3.84}, "lowest_mixture_of_other_formulas": [{"formula": "AgMn2S4", "space_group": "Fd-3m", "share_of_atoms": 0.583, "formation_energy_eV_per_atom": -0.697, "structure_is_by_analogy": true}, {"formula": "Ag2S", "space_group": "Cmcm", "share_of_atoms": 0.25, "formation_energy_eV_per_atom": -0.125, "structure_is_from": "the Materials Project"}, {"formula": "MnS", "space_group": "F-43m", "share_of_atoms": 0.167, "formation_energy_eV_per_atom": -1.12, "structure_is_from": "the Materials Project"}], "energy_above_that_mixture_meV_per_atom": 28}, "structure": {"cell": {"a": 5.976, "b": 3.658, "c": 7.672, "beta": 110.24}, "sites": [["Ag", "2a", 0, 0, 0], ["Mn", "2c", 0, 0, 0.5], ["S", "4i", 0.2463, 0, 0.3174]], "relaxed_in": "r²SCAN", "before_relaxation": {"source": "a calculated one from the Alexandria database", "space_group": "R-3m", "cell": {"a": 3.328, "c": 22.359}, "sites": [["Ag", "3a", 0, 0, 0], ["Mn", "3b", 0, 0, 0.5], ["S", "6c", 0, 0, 0.1086]]}}, "notes_on_the_results": {"notes": ["In a separate calculation of its elastic constants at 0 K, a strain lowered the structure's energy, so it came out mechanically unstable. These values are for it undistorted.", "The crystal's relaxation began in space group R-3m with 4 atoms in the primitive cell, and didn't keep that symmetry.", "Through its 6 S, Mn shares edges with 6 Mn. That count leaves out Ag.", "The MnS in the mixture lies 45 meV per atom below its usual form, which is in space group Fm-3m (COD 9008675).", "Another structure of this formula, one built by analogy with a form of AgCrS₂, in space group R3m, lies 2 meV per atom above the crystal, which counts as a tie, and its volume is about 4% smaller.", "The pattern of the opposed spins is in doubt, since the order that was lowest in rougher runs seems to lack a change of structure by which the ground state gained.", "Against the structure on which the magnetic orders were first compared, the lowest one's relaxation strains the crystal by up to 11.9% and shifts atoms by up to 0.22 Å.", "It has no gap, as the valence and conduction bands overlap, by at least 0.51 eV."]}, "run_times": {"relaxation_and_ground_state": ["The learned potential PET-OMat, first guess at the structure, which DFT may not use (4 atoms): 12 s on 4 vCPUs (AMD EPYC).", "r²SCAN single point, 9 runs (spin-polarised): from 7 s (4 atoms, 256 k-points, light settings) to 16 s (4 atoms, 1,600 k-points, light settings) on 4 vCPUs (AMD EPYC), summing to 92 s.", "r²SCAN single point, 13 runs (spin-polarised): from 7 s (8 atoms, 128 k-points, light settings) to 90 s (16 atoms, 800 k-points) on 16 vCPUs (AMD EPYC), summing to 5.3 min.", "r²SCAN relaxation, 12 runs (spin-polarised): from 11 s (4 atoms, 675 k-points, 8 steps) to 67 s (16 atoms, 144 k-points, 9 steps) on 16 vCPUs (AMD EPYC), summing to 5.0 min.", "r²SCAN relaxation (4 atoms, 512 k-points, spin-polarised, 3 steps): 12 s on 4 vCPUs (AMD EPYC).", "r²SCAN single point with band energies, 3 runs (8 atoms, 1,600 k-points, spin-polarised): from 24 s (bands at 51 k-points) to 36 s (bands at 382 k-points) on 16 vCPUs (AMD EPYC), summing to 84 s.", "Together these used 3.2 vCPU-hours."]}}